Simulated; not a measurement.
{"material": "Pm-3m PdCu₃(100) on Fm-3m ErAs(100)", "family": "joints between two conductors", "design": {"substrate": "ErAs", "film": "PdCu3", "fit": 1}, "method": "One abrupt interface between two stoichiometric slabs in vacuum, at 0 K, with the film strained to the substrate. Indices are on the axes of each space group's standard setting. Each crystal was relaxed beforehand in r²SCAN+rVV10 in VASP. The learned potential PET-MAD ranked its faces and endings, and with D3 chose the arrangement, and but for magnetic metals and some other magnets set the film's thinning and inner displacements and each slab's far face, which DFT holds as they are. r²SCAN+rVV10 in our DFT code (PAW, 480 eV, dipole correction) relaxed up to 6 Å on each side of the interface, and the same atoms of each slab alone, for up to three pairs of endings. The values are those of the pair with the highest work of separation less the cost of its two cuts, which is the potential's less what the bare slabs gain in DFT.", "check_against_measurements": {"summary": "The works were compared with published values for 30 pairs. The 6 pairs of solid elements, whose values rest on estimated surface energies, were 0.27 J/m² off (root mean square), but the 24 of a metal on a carbide, nitride or boride, mostly measured as liquid drops and then raised by 28% (the median by which the solid metals' calculated surface energies exceed their liquids' measured surface tensions), were 1.3 J/m² too high on average, and their differences hardly beat predicting none (1.15 against 1.26 J/m²). The work functions of 41 faces, nearly all of elements, were 0.31 eV off, and 0.11 eV too low on average. Works between other compounds, and the distance, are unchecked. About a fifth of the library was added after this comparison: most of its magnets, ordered alloys and semimetals, every crystal of over 24 atoms, and those with Pr, Nd or a noble gas.", "properties": {"work of separation": {"bar": "missed, with an error in a change of 1.18 J/m², against a bar of 0.45 and 1.44 for predicting no change", "least_change_taken_as_resolved": "1.45 J/m²"}, "contact potential": {"bar": "missed, with an error in a change of 0.41 eV, against a bar of 0.30 and 0.82 for predicting no change", "least_change_taken_as_resolved": "0.45 eV"}}}, "known_limit": "Where our DFT code holds a lanthanide's 4f shell in the core, it uses pslibrary's PAW files with an added f projector. That projector was set by agreement with VASP, so a repeat in VASP isn't wholly independent.", "warnings": ["The 4f electrons of Er are held in the core, as for a trivalent atom, by pslibrary's PAW files with an added f projector that was set by agreement with VASP.", "Nothing tests how far the two crystals would react in time, or whether this interface could be grown. Other faces, endings or oxygen contents can give very different values."], "caution": "Some of these results are doubtful; see the notes after them.", "substrate": {"formula": "ErAs", "space_group": "Fm-3m", "lattice_lengths_A": [5.739, 5.739, 5.739], "face": "(100)", "cells_in_the_ending": 1, "outer_planes_before_relaxing": "ErAs, ErAs at 2.9 Å", "on_the_relaxed_bare_face": "each element's outermost atom lies at a depth of 0.0 Å for As and 0.2 Å for Er", "bare_work_function_eV": 4.08}, "film": {"formula": "PdCu3", "space_group": "Pm-3m", "lattice_lengths_A": [3.665, 3.665, 3.665], "face": "(100)", "cells_in_the_ending": 1, "outer_planes_before_relaxing": "PdCu, Cu₂ at 1.8 Å", "on_the_relaxed_bare_face": "each element's outermost atom lies at a depth of 0.0 Å for Pd and 0.1 Å for Cu", "note": "The lattice lengths are the unstrained crystal's, and the bare levels the strained film's.", "bare_work_function_eV": 4.95}, "fit": "5 cells of PdCu₃(100) on 4 of ErAs(100), with [02-1] along [011], in 65.9 Å² and 120 atoms; the film is strained by −1.0% and −1.0% in the plane and +1.3% along its normal", "values": {"work_of_separation_J_per_m2": 2.25, "shortest_distance_across_A": 2.55, "contact_potential_eV": 0.87}, "standard_errors": {}, "definitions": {"work_of_separation_J_per_m2": "The energy to part the interface into two relaxed slabs, with the film still strained.", "shortest_distance_across_A": "The shortest distance between an atom of the substrate and one of the film.", "contact_potential_eV": "The film's work function less the substrate's, on the bare faces that join."}, "search": ["the learned potential PET-MAD, with D3's dispersion, relaxed 32 placings of 2 pairs of endings, and has a work of separation of 2.22 J/m² for this one", "ErAs ends, before relaxing and in one cell of its face, in ErAs, ErAs at 2.9 Å", "PdCu₃ ends, before relaxing and in one cell of its face, in PdCu, Cu₂ at 1.8 Å", "the potential has no spin, and was given Y in place of Er"], "other_endings": ["in the same DFT with PdCu₃ ending in Cu₂, PdCu at 1.8 Å, which ranks 0.21 J/m² behind: contact potential +0.59 eV and work of separation 2.04 J/m², with a bare work function of 4.67 eV for PdCu₃ and Cu–As nearest across (its joined cell's furthest atom, of Cu, moved 0.30 Å)"], "bonding": "shortest distance across 2.55 Å (Pd–As, the film's atom first); contacts within 1.17 times their covalent radii and 0.7 Å of both atoms' shortest: Pd–As 6.1 per nm² at 2.55–2.56 Å, Pd–Er 7.6 per nm² at 2.61–2.97 Å, Cu–As 6.1 per nm² at 2.61–2.63 Å, Cu–Er 7.6 per nm² at 2.75–3.02 Å", "structure": {"cell_A": [[8.116, 0.0, 0.0], [0.0, 8.116, 0.0], [0.0, 0.0, 40.32]], "symbols": "Er As Er As Er As Er As Er As Er As Er As Er As Er As Er As Er As Er As Er As Er As Er As Er As Er As Er As Er As Er As Cu Cu Pd Cu Cu Cu Pd Cu Cu Cu Pd Cu Cu Cu Pd Cu Cu Cu Pd Cu Cu Cu Pd Cu Cu Cu Pd Cu Cu Cu Pd Cu Cu Cu Pd Cu Cu Cu Pd Cu Cu Cu Pd Cu Cu Cu Pd Cu Cu Cu Pd Cu Cu Cu Pd Cu Cu Cu Pd Cu Cu Cu Pd Cu Cu Cu Pd Cu Cu Cu Pd Cu Cu Cu Pd Cu Cu Cu Pd Cu", "substrate_atoms": 40, "positions_from_the_learned_potential_A": [[8.11, 0.0, 6.88], [2.03, 2.03, 6.73], [2.03, 2.03, 9.68], [8.11, 0.0, 9.71], [0.0, 0.0, 12.6], [2.03, 2.03, 12.6], [2.03, 2.03, 15.52], [0.0, 8.12, 15.5], [0.01, 8.11, 18.37], [2.05, 2.02, 18.45], [8.11, 4.06, 6.88], [2.03, 6.09, 6.73], [2.03, 6.09, 9.68], [8.11, 4.06, 9.71], [0.0, 4.06, 12.6], [2.03, 6.09, 12.6], [2.03, 6.09, 15.52], [0.0, 4.06, 15.48], [0.01, 4.05, 18.33], [2.03, 6.07, 18.45], [4.05, 0.0, 6.88], [6.08, 2.03, 6.73], [6.08, 2.03, 9.68], [4.05, 0.0, 9.71], [4.06, 0.0, 12.6], [6.09, 2.03, 12.6], [6.09, 2.02, 15.52], [4.06, 8.11, 15.48], [4.07, 8.11, 18.34], [6.1, 2.04, 18.45], [4.05, 4.06, 6.88], [6.08, 6.09, 6.73], [6.08, 6.09, 9.68], [4.05, 4.06, 9.71], [4.06, 4.06, 12.6], [6.09, 6.09, 12.6], [6.09, 6.09, 15.52], [4.06, 4.06, 15.47], [4.07, 4.05, 18.3], [6.08, 6.09, 18.46], [3.27, 5.67, 33.59], [0.83, 6.48, 33.59], [2.45, 7.29, 31.8], [1.64, 4.86, 31.79], [3.26, 5.67, 29.95], [0.83, 6.48, 29.95], [2.46, 7.3, 28.12], [1.64, 4.86, 28.12], [3.27, 5.67, 26.26], [0.83, 6.48, 26.26], [2.46, 7.3, 24.43], [1.65, 4.86, 24.45], [3.27, 5.72, 22.6], [0.84, 6.42, 22.62], [2.4, 7.29, 20.67], [1.65, 4.84, 20.75], [4.89, 2.42, 33.59], [2.46, 3.23, 33.59], [4.08, 4.05, 31.8], [3.27, 1.61, 31.79], [4.88, 2.42, 29.95], [2.45, 3.24, 29.95], [4.08, 4.05, 28.12], [3.27, 1.61, 28.12], [4.89, 2.43, 26.26], [2.46, 3.24, 26.26], [4.08, 4.05, 24.42], [3.27, 1.62, 24.45], [4.89, 2.37, 22.61], [2.4, 3.24, 22.61], [4.08, 4.04, 20.94], [3.27, 1.61, 20.76], [0.02, 4.05, 33.59], [5.7, 4.86, 33.59], [7.32, 5.67, 31.8], [6.51, 3.24, 31.79], [0.01, 4.05, 29.95], [5.7, 4.86, 29.95], [7.33, 5.67, 28.12], [6.51, 3.24, 28.12], [0.02, 4.05, 26.26], [5.7, 4.86, 26.26], [7.33, 5.67, 24.44], [6.51, 3.24, 24.45], [0.02, 4.05, 22.53], [5.76, 4.86, 22.6], [7.33, 5.73, 20.67], [6.5, 3.25, 20.75], [1.64, 0.8, 33.59], [7.32, 1.61, 33.59], [0.83, 2.42, 31.8], [0.02, 8.11, 31.79], [1.64, 0.8, 29.95], [7.32, 1.61, 29.95], [0.83, 2.43, 28.12], [0.02, 8.11, 28.12], [1.64, 0.8, 26.26], [7.33, 1.61, 26.26], [0.83, 2.43, 24.43], [0.02, 8.11, 24.41], [1.71, 0.81, 22.62], [7.31, 1.68, 22.62], [0.83, 2.37, 20.67], [0.02, 8.11, 21.12], [6.51, 7.29, 33.59], [4.08, 8.1, 33.59], [5.7, 0.8, 31.8], [4.89, 6.48, 31.79], [6.51, 7.29, 29.95], [4.08, 8.11, 29.95], [5.7, 0.8, 28.12], [4.89, 6.48, 28.12], [6.51, 7.3, 26.26], [4.08, 8.11, 26.26], [5.7, 0.8, 24.43], [4.89, 6.48, 24.44], [6.45, 7.28, 22.62], [4.08, 8.1, 22.53], [5.75, 0.8, 20.66], [4.88, 6.47, 20.75]], "relaxed_positions_A": [[8.11, 0.0, 6.88], [2.03, 2.03, 6.73], [2.03, 2.03, 9.68], [8.11, 0.0, 9.71], [0.0, 0.0, 12.6], [2.03, 2.03, 12.6], [2.03, 2.02, 15.47], [0.0, 8.11, 15.47], [0.01, 8.11, 18.3], [2.05, 2.01, 18.39], [8.11, 4.06, 6.88], [2.03, 6.09, 6.73], [2.03, 6.09, 9.68], [8.11, 4.06, 9.71], [0.0, 4.06, 12.6], [2.03, 6.09, 12.6], [2.03, 6.08, 15.47], [0.0, 4.06, 15.46], [0.01, 4.05, 18.28], [2.02, 6.07, 18.39], [4.05, 0.0, 6.88], [6.08, 2.03, 6.73], [6.08, 2.03, 9.68], [4.05, 0.0, 9.71], [4.06, 0.0, 12.6], [6.09, 2.03, 12.6], [6.09, 2.03, 15.47], [4.06, 8.11, 15.46], [4.06, 8.11, 18.28], [6.11, 2.04, 18.39], [4.05, 4.06, 6.88], [6.08, 6.09, 6.73], [6.08, 6.09, 9.68], [4.05, 4.06, 9.71], [4.06, 4.06, 12.6], [6.09, 6.09, 12.6], [6.09, 6.09, 15.47], [4.06, 4.06, 15.45], [4.06, 4.06, 18.28], [6.08, 6.1, 18.4], [3.26, 5.67, 33.56], [0.83, 6.48, 33.56], [2.45, 7.29, 31.77], [1.64, 4.86, 31.76], [3.26, 5.67, 29.92], [0.83, 6.48, 29.92], [2.45, 7.29, 28.09], [1.64, 4.86, 28.09], [3.27, 5.67, 26.24], [0.83, 6.48, 26.24], [2.45, 7.3, 24.4], [1.65, 4.86, 24.4], [3.26, 5.74, 22.54], [0.84, 6.42, 22.57], [2.4, 7.31, 20.59], [1.66, 4.85, 20.69], [4.89, 2.42, 33.56], [2.45, 3.23, 33.56], [4.07, 4.05, 31.77], [3.26, 1.61, 31.76], [4.88, 2.42, 29.92], [2.45, 3.24, 29.92], [4.08, 4.05, 28.09], [3.27, 1.61, 28.09], [4.89, 2.43, 26.24], [2.45, 3.24, 26.24], [4.08, 4.05, 24.35], [3.27, 1.62, 24.4], [4.9, 2.36, 22.55], [2.38, 3.23, 22.55], [4.08, 4.05, 20.88], [3.27, 1.63, 20.69], [0.02, 4.05, 33.56], [5.7, 4.86, 33.56], [7.32, 5.67, 31.77], [6.51, 3.23, 31.76], [0.01, 4.05, 29.92], [5.7, 4.86, 29.92], [7.32, 5.67, 28.09], [6.51, 3.24, 28.09], [0.02, 4.05, 26.24], [5.7, 4.86, 26.24], [7.33, 5.67, 24.4], [6.51, 3.24, 24.4], [0.02, 4.05, 22.47], [5.77, 4.87, 22.54], [7.34, 5.73, 20.59], [6.5, 3.24, 20.69], [1.64, 0.8, 33.56], [7.32, 1.61, 33.56], [0.83, 2.42, 31.77], [0.02, 8.1, 31.76], [1.64, 0.8, 29.92], [7.32, 1.61, 29.92], [0.83, 2.43, 28.09], [0.02, 8.11, 28.09], [1.64, 0.8, 26.24], [7.32, 1.61, 26.24], [0.83, 2.43, 24.4], [0.02, 8.11, 24.36], [1.71, 0.81, 22.57], [7.32, 1.68, 22.57], [0.81, 2.37, 20.59], [0.02, 8.11, 21.04], [6.51, 7.29, 33.56], [4.08, 8.1, 33.56], [5.7, 0.8, 31.77], [4.89, 6.48, 31.76], [6.5, 7.29, 29.92], [4.08, 8.1, 29.92], [5.7, 0.8, 28.09], [4.89, 6.48, 28.09], [6.51, 7.29, 26.24], [4.08, 8.11, 26.24], [5.7, 0.8, 24.4], [4.88, 6.48, 24.4], [6.45, 7.29, 22.57], [4.08, 8.11, 22.47], [5.75, 0.79, 20.59], [4.88, 6.47, 20.69]], "largest_force_eV_per_A": 0.015}, "notes_on_the_results": {"warnings": ["ErAs has few states at its Fermi level, which its faces, strain or doping can therefore move, and it's calculated without spin–orbit coupling."]}, "run_times": ["structure search with the learned potential PET-MAD and D3 (120 atoms): 142 s on 16 vCPUs (Intel Xeon).", "r²SCAN+rVV10 relaxation of a slab in our DFT code, 5 runs (40 to 120 atoms): 37 to 407 s each on 16 vCPUs (Intel Xeon).", "r²SCAN+rVV10 single point of a slab in our DFT code, 4 runs (80 to 120 atoms): 123 to 1,205 s each on 60 vCPUs (AMD EPYC, Intel Xeon).", "r²SCAN+rVV10 single point of a slab in our DFT code (40 atoms): 208 s on 16 vCPUs (Intel Xeon)."]}